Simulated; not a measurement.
{"formula": "Ru", "space_group": "P6_3/mmc", "property": "electric field gradients and quadrupole couplings", "method": {"name": "r²SCAN", "program": "dft", "known_error": "In our tests on 74 crystals, 83 quadrupole couplings of various elements lay typically 10% from the measured ones, and within 25% four times in five, though small ones can be far off."}, "notes": ["The gradients are for atoms at rest. Vzz is the tensor's principal value of largest size. A coupling is the size of eQVzz/h, for the isotope's tabulated quadrupole moment Q (Stone, IAEA, INDC(NDS)-0833, 2021)."], "values": {"sites": {"Ru": {"Vzz_1e21_V_per_m2": -1.19, "asymmetry": 0.0, "Vzz_axis": "along c", "isotope": "101Ru", "quadrupole_coupling_size_MHz": 13.2, "highest_NQR_line_MHz": 3.97}}}, "structure": {"cell": {"a": 2.704, "c": 4.261}, "sites": [["Ru", "2c", "1/3", "2/3", 0.25]], "relaxed_in": "r²SCAN", "starting_structure": "a measured one from the Crystallography Open Database"}, "ground_state": {"method": "r²SCAN", "program": "dft", "energy_above_hull_meV_per_atom": 0, "magnetic_order": "none"}, "notes_on_the_results": {"notes": ["By Löwdin's projections, Ru's d orbitals hold 7.18 electrons, and dxy + dx²−y² − (dxz + dyz)/2 − dz² is +0.02, with z along the axis of Vzz. These counts move charge from anions to cations, so they compare only between sites with like neighbours, and to about 0.03 electron. A positive imbalance makes Vzz more positive, but uneven p orbitals, which aren't counted, often outweigh it."]}, "run_times": {"this_property": ["r²SCAN single point with electric field gradients, 2 runs (2 atoms): 5 s (17,100 k-points) and 8 s (43,706 k-points) on 4 vCPUs (AMD EPYC).", "r²SCAN single point (2 atoms, 9,216 k-points): 3 s on 4 vCPUs (AMD EPYC).", "Together these used 64 vCPU-seconds."]}}